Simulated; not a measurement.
{"formula": "Pd8SnTe2", "space_group": "C2/m", "property": "electric field gradients and quadrupole couplings", "method": {"name": "r²SCAN", "program": "our DFT code", "known_error": "In our tests on 74 crystals, 83 quadrupole couplings of various elements lay typically 10% from the measured ones, and within 25% four times in five, though small ones can be far off."}, "notes": ["The gradients are for atoms at rest. Vzz is the tensor's principal value of largest size. A coupling is the size of eQVzz/h, for the isotope's tabulated quadrupole moment Q (Stone, IAEA, INDC(NDS)-0833, 2021). A site's number counts its element's sites in the structure's order.", "Spin–orbit coupling is left out, which can move the gradients at and beside Sn and Te. In our tests it moved some heavy elements' by next to nothing, and Bi's in Bi₂Se₃ by over half."], "caution": "Some of these results are doubtful; see the notes after them.", "structure": {"cell": {"a": 15.283, "b": 4.114, "c": 6.348, "beta": 108.93}, "sites": [["Pd", "4i", 0.0852, 0, 0.4505], ["Pd", "4i", 0.1774, 0, 0.9321], ["Pd", "4i", 0.3604, 0, 0.7998], ["Pd", "4i", 0.4633, 0, 0.2556], ["Sn", "2a", 0, 0, 0], ["Te", "4i", 0.3069, 0, 0.3401]], "relaxed_in": "r²SCAN", "starting_structure": "a calculated one from the Alexandria database"}, "values": {"sites": {"Pd1": {"Vzz_1e21_V_per_m2": -3.54, "asymmetry": 0.95, "Vzz_axis": "at 83° to its shortest bond (to Te)", "isotope": "105Pd", "quadrupole_coupling_size_MHz": 56.5, "highest_NQR_line_MHz": 15.1}, "Pd2": {"Vzz_1e21_V_per_m2": 3.37, "asymmetry": 0.24, "Vzz_axis": "at 64° to its shortest bond (to Te)", "isotope": "105Pd", "quadrupole_coupling_size_MHz": 53.8, "highest_NQR_line_MHz": 16.0}, "Pd3": {"Vzz_1e21_V_per_m2": 3.59, "asymmetry": 0.77, "Vzz_axis": "at 60° to its shortest bond (to Te)", "isotope": "105Pd", "quadrupole_coupling_size_MHz": 57.3, "highest_NQR_line_MHz": 15.7}, "Pd4": {"Vzz_1e21_V_per_m2": 3.71, "asymmetry": 0.76, "Vzz_axis": "at 20° to its shortest bond (to Te)", "isotope": "105Pd", "quadrupole_coupling_size_MHz": 59.3, "highest_NQR_line_MHz": 16.3}, "Sn": {"Vzz_1e21_V_per_m2": -6.02, "asymmetry": 0.45}, "Te": {"Vzz_1e21_V_per_m2": -6.57, "asymmetry": 0.54}}}, "ground_state": {"method": "r²SCAN", "program": "our DFT code", "energy_above_hull_meV_per_atom": 15, "magnetic_order": "none"}, "notes_on_the_results": {"notes": ["By Löwdin's projections, Pd1's d orbitals hold 9.41 electrons, and dxy + dx²−y² − (dxz + dyz)/2 − dz² is −0.14, with z along the axis of Vzz; Pd3's d orbitals hold 9.44 electrons, and dxy + dx²−y² − (dxz + dyz)/2 − dz² is +0.02, with z along the axis of Vzz; Pd4's d orbitals hold 9.38 electrons, and dxy + dx²−y² − (dxz + dyz)/2 − dz² is +0.10, with z along the axis of Vzz. These counts move charge from anions to cations, so they compare only between sites with like neighbours, and to about 0.03 electron. A positive imbalance makes Vzz more positive, but uneven p orbitals, which aren't counted, often outweigh it.", "The gradient at Pd1, Pd2, Pd3 and Pd4 is what is left of large parts that cancel. In our repeats of gradients over 0.3 × 10²¹ V/m² that passed our other checks, our DFT code's and VASP's sizes differed by over a quarter at 3 of 36 sites of Pd and 12 of 55 of Pt.", "At Sn and Te, a coarser mesh of k-points may change the gradient by up to a quarter, or by 0.04 × 10²¹ V/m² where it is small.", "Where the asymmetry is near 1, Vzz's sign and axis say little."]}, "run_times": {"this_property": ["Our DFT code, r²SCAN single point with electric field gradients, 2 runs (11 atoms): 18 s (512 k-points) and 29 s (1,080 k-points) on 16 vCPUs (AMD EPYC).", "Our DFT code, r²SCAN single point (11 atoms, 512 k-points): 25 s on 16 vCPUs (AMD EPYC).", "Together these used 19 vCPU-minutes."]}}